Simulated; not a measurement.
{"formula": "Sc2ZrN2", "space_group": "Immm", "property": "plasma frequency and Fermi velocity", "method": {"name": "r²SCAN", "program": "The DFT code and BoltzTraP2 26.3.1", "known_error": "In our tests on 28 metals, its plasma frequencies missed the measured ones by 13% in the median and were mostly too high, most of all in the magnets Fe and FeSn, at 1.7 and 2.6 times the measured."}, "notes": ["BoltzTraP2 interpolated the bands from 454 irreducible k-points. The sums over the Fermi surface are at 300 K, without spin–orbit coupling. The plasma frequency is Drude's, unscreened. All electrons are taken to have one mean free path λ, which isn't calculated. Correlations that make electrons heavier are left out."], "values": {"plasma_frequency_eV": 4.03, "rms_fermi_velocity_1e5_m_per_s": 4.14, "resistivity_times_mean_free_path_1e-16_ohm_m2": 13.8, "lowest_plasma_frequency_eV": 2.32, "highest_plasma_frequency_eV": 5.03, "resistivity_times_mean_free_path_along_best_axis_1e-16_ohm_m2": 9.88, "resistivity_times_mean_free_path_along_worst_axis_1e-16_ohm_m2": 30.2}, "structure": {"cell": {"a": 3.223, "b": 4.477, "c": 9.833}, "sites": [["Sc", "4i", 0, 0, 0.3174], ["Zr", "2a", 0, 0, 0], ["N", "4j", 0.5, 0, 0.1652]], "relaxed_in": "r²SCAN", "starting_structure": "a calculated one from the Alexandria database"}, "ground_state": {"method": "r²SCAN", "program": "dft", "energy_above_hull_meV_per_atom": 68, "magnetic_order": "none"}, "notes_on_the_results": {"notes": ["The plasma frequency is 5.03 eV along c, 4.23 along a and 2.32 along b, with a root mean square of 4.03.", "The resistivity times λ is 9.88 × 10⁻¹⁶ Ω m² along c, 12.0 along a and 30.2 along b, with a harmonic mean of 13.8."]}, "run_times": {"this_property": ["r²SCAN single point with band energies, 3 runs (5 atoms, 576 k-points): from 9 s (bands at 192 k-points) to 14 s (bands at 454 k-points) on 4 vCPUs (AMD EPYC), summing to 35 s.", "BoltzTraP2, band interpolation and Boltzmann transport, 2 runs (5 atoms, 3 bands): 4 s (192 irreducible k-points) and 5 s (454 irreducible k-points) on 4 vCPUs (AMD EPYC).", "Together these used 2.9 vCPU-minutes."]}}